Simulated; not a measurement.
{"formula": "Cd3In2Br8", "space_group": "C2/m", "property": "relaxed structure and formation energy", "method": {"name": "r²SCAN+rVV10", "program": "dft"}, "notes": ["A learned potential took the relaxation's first steps, and DFT finished it. No distortion of lower symmetry was looked for, except any that an order of spins or orbitals brings, so the crystal may be unstable against one.", "The hull is built from a list of measured and predicted phases of these elements, in the same method. Most of those were relaxed by a learned potential and then loosely by DFT, which in a few left the potential's cell as it was.", "A label such as Cd1 counts that element's sites, in the structure's order.", "The formation energy is relative to hcp Cd, fcc In and solid Br₂.", "Our list of phases has no other structure of this formula, so none was compared.", "The gap of a halide in r²SCAN+rVV10 is typically 25 to 35% too narrow, by our tests."], "values": {"formation_energy_eV_per_atom": -0.907, "energy_above_hull_meV_per_atom": 47, "cohesive_energy_eV_per_atom": 2.53, "band_gap_eV": 2.57, "gap_is_direct": false, "least_direct_gap_eV": 2.66, "density_g_per_cm3": 4.67, "volume_Å3_per_atom": 33.01, "magnetic_order": "none", "dimensions_of_bonding": 3, "is_polar": false, "nearest_neighbours_Å": {"Cd–Br": 2.74, "In–Br": 3.16}, "neighbours": {"Cd1": "6 Br (4 at 2.75 and 2 at 2.82 Å) [CdBr₆ octahedron, angles 87 to 93°]", "Cd2": "6 Br (2 at 2.74, 2 at 2.78 and 2 at 2.85 Å) [CdBr₆ octahedron, angles 85 to 95°]", "In": "6 Br at 3.16 to 3.37 Å [InBr₆ trigonal prism]", "Br1": "3 Cd (1 at 2.82 and 2 at 2.85 Å) and 1 In at 3.35 Å", "Br2": "2 Cd at 2.74 Å (90° apart) and 1 In at 3.16 Å", "Br3": "2 Cd at 2.75 and 2.78 Å (96° apart) and 2 In at 3.18 and 3.37 Å"}, "shortest_distances_of_other_pairs_Å": {"Cd–Cd": 3.88}, "lowest_mixture_of_other_formulas": [{"formula": "CdInBr3", "space_group": "Pnma", "share_of_atoms": 0.769, "formation_energy_eV_per_atom": -0.927, "structure_is_from": "the Materials Project"}, {"formula": "CdBr2", "space_group": "P6_3mc", "share_of_atoms": 0.231, "formation_energy_eV_per_atom": -1.048, "structure_is_from": "the Materials Project"}], "energy_above_that_mixture_meV_per_atom": 47}, "structure": {"cell": {"a": 15.852, "b": 8.038, "c": 7.057, "beta": 107.34}, "sites": [["Cd", "2a", 0, 0, 0], ["Cd", "4h", 0, 0.2586, 0.5], ["In", "4i", 0.2643, 0, 0.8351], ["Br", "4i", 0.103, 0, 0.4019], ["Br", "4i", 0.3877, 0, 0.5554], ["Br", "8j", 0.1005, 0.2414, 0.8957]], "relaxed_in": "r²SCAN+rVV10", "before_relaxation": {"source": "a calculated one from the Alexandria database", "space_group": "C2/m", "cell": {"a": 16.028, "b": 8.298, "c": 7.238, "beta": 107.87}, "sites": [["Cd", "2a", 0, 0, 0], ["Cd", "4h", 0, 0.258, 0.5], ["In", "4i", 0.2682, 0, 0.8351], ["Br", "4i", 0.1016, 0, 0.4035], ["Br", "4i", 0.3895, 0, 0.5515], ["Br", "8j", 0.102, 0.2341, 0.894]]}}, "notes_on_the_results": {"notes": ["Through its 6 Br, Cd1 shares edges with 4 Cd and 2 In, and corners with 6 In. Through its 6 Br, Cd2 shares edges with 4 Cd and 2 In, and corners with 4 In. Through its 6 Br, In shares edges with 3 Cd and 2 In, and corners with 7 Cd.", "No moments survive from a start with parallel spins.", "The band gap is indirect, from a point near k = (1, 0.33, 0) to the zone-boundary point k = (1, 0, 0). At their nearest, the two edges' k-points lie 0.26 Å⁻¹ apart. The least direct gap lies at the zone-boundary point k = (1, 0, 0). Here k is in the reciprocal axes of the conventional cell."], "on_the_method": {"known_error": "On compounds with a large volume per atom in our tests, it missed measured formation enthalpies by 0.06 eV per atom and volumes by 1.7% on average. Its competing phases and elements may have used any of our builds. Put on one zero, their energies agreed within 0.13 meV per atom in nine of ten, but about one magnetic run in fifty ended in another state."}}, "run_times": {"relaxation_and_ground_state": ["The learned potential PET-MAD, first guess at the structure, which DFT may not use (13 atoms): 13 s on 4 vCPUs (Intel Xeon).", "r²SCAN+rVV10 single point (13 atoms, 24 k-points, spin-polarised): 13 s on 4 vCPUs (Intel Xeon).", "r²SCAN+rVV10 relaxation, 2 runs (13 atoms): 10 s (100 k-points, 2 steps) and 15 s (24 k-points, 7 steps) on 16 vCPUs (Intel Xeon).", "r²SCAN+rVV10 single point with band energies, 2 runs (13 atoms, 24 k-points): 8 s (bands at 26 k-points) and 21 s (bands at 78 k-points) on 16 vCPUs (Intel Xeon).", "Together these used 16 vCPU-minutes."]}}